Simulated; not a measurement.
{"formula": "TiGeO4", "space_group": "I-4m2", "property": "surface energy and band edges", "of": {"face": "(1 0 1)", "terminations": ["O, with Ti at 0.72 Å beneath it as cut", "O, with Ge at 0.68 Å beneath it as cut"]}, "method": {"name": "r²SCAN on a slab, with HSE06 for the band edges that are marked so", "program": "dft", "known_error": "In our tests on ten faces, ionisation energies were on average 0.4 eV off in HSE06 and 0.8 in r²SCAN, and up to 1.1 and 1.7 too low (MgO), and seven faces' affinities 0.3 and 0.4 eV off on average, and up to 0.9 and 1.2; the surface energy is untested."}, "notes": ["The band edges are the crystal's own, and leave out the face's states in the gap, which either side may hold.", "The cut breaks 5.2 Ge–O (1.89 Å) and 5.2 Ti–O (1.92 Å) bonds per nm², for the two new faces together.", "The slab's two sides differ, so its energy and stress are their means, and any pair of numbers is in the order of the terminations.", "The slab is bare and stoichiometric. A learned potential (PET-OMat) chose its cut and starting positions, from which r²SCAN relaxed it, with its middle held. A reconstruction may have been missed.", "The remaining notes are on the crystal's structure and ground state.", "The gap in r²SCAN is typically 20 to 30% too narrow, by our tests."], "caution": "Some of these results are doubtful; see the notes after them.", "values": {"mean_surface_energy_J_per_m2": 0.88, "ionisation_energy_eV": [7.38, 7.74], "electron_affinity_eV": [4.55, 4.91], "ionisation_energy_hse06_eV": [8.14, 8.55], "electron_affinity_hse06_eV": [4.11, 4.51], "filled_surface_states_above_valence_top_eV": 0.15, "mean_tensile_surface_stress_averaged_over_directions_N_per_m": 0.2, "outer_atoms_move_out_from_slab_middle_A": [{"O": -0.14}, {"O": -0.04}]}, "structure": {"cell": {"a": 3.702, "c": 9.611}, "sites": [["Ti", "2a", 0, 0, 0], ["Ge", "2c", 0, 0.5, 0.25], ["O", "4e", 0, 0, 0.2089], ["O", "4f", 0, 0.5, 0.0539]], "relaxed_in": "r²SCAN", "starting_structure": "a calculated one from the Alexandria database", "slab": {"atoms": 42, "thickness_A": 24.2, "surface_cell": {"a": 3.7, "b": 5.47, "gamma": 109.8}}}, "ground_state": {"method": "r²SCAN", "program": "dft", "energy_above_hull_meV_per_atom": 57, "magnetic_order": "none"}, "notes_on_the_results": {"notes": ["The surface stress isn't converged with thickness: a thinner slab gives 1.0 N/m."]}, "run_times": {"this_property": ["The learned potential PET-OMat, first guess at the structure, which DFT may not use (6 atoms): 6 s on 4 vCPUs (AMD EPYC).", "The learned potential PET-OMat, screening and relaxations of candidate slabs, 3 runs (at most 128 atoms): from 48 s (1 face) to 5.4 min (12 faces) on 16 vCPUs (AMD EPYC), summing to 7.2 min.", "r²SCAN relaxation in a fixed cell, 6 runs (cell with vacuum): from 19 s (30 atoms, 15 k-points, 7 steps) to 47 s (54 atoms, 10 k-points, 7 steps) on 16 vCPUs (Intel Xeon), summing to 3.0 min.", "r²SCAN single point, 8 runs: from 10 s (6 atoms, 252 k-points) to 58 s (36 atoms, 18 k-points, cell with vacuum) on 4 vCPUs (Intel Xeon), summing to 4.2 min.", "r²SCAN single point, 5 runs (cell with vacuum): from 23 s (54 atoms, 18 k-points) to 35 s (42 atoms, 36 k-points) on 16 vCPUs, summing to 2.4 min.", "r²SCAN single point with band energies, 3 runs (cell with vacuum): from 44 s (54 atoms, 18 k-points, bands at 21 k-points) to 67 s (42 atoms, 36 k-points, bands at 43 k-points) on 16 vCPUs (Intel Xeon), summing to 2.7 min.", "r²SCAN single point with band energies (6 atoms, 147 k-points, bands at 1 k-point): 5 s on 4 vCPUs (Intel Xeon).", "HSE06 single point with band energies (6 atoms, 147 k-points, bands at 3 k-points): 13 s on 16 vCPUs (Intel Xeon).", "HSE06 single point, 3 runs (cell with vacuum): from 30 s (30 atoms, 9 k-points) to 1.8 min (36 atoms, 8 k-points) on 16 vCPUs, summing to 3.5 min.", "Together these used 5.3 vCPU-hours.", "These runs were for 3 cuts of its faces together."]}}